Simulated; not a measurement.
{"formula": "HgTe", "space_group": "F-43m", "property": "the elastic constants, and the bulk, shear and Young's moduli", "method": {"name": "small strains, starting from the crystal as relaxed in PBE+D3", "program": "our DFT code", "run_in": "PBE+D3", "as_run": ["Our DFT code strained the relaxed crystal, in PBE+D3."], "in_general": "The cell is strained slightly along each independent direction, its atoms are relaxed, and the elastic constants are read from the stresses, in the ground state's own method and magnetic order. The moduli are Hill's means for a dense polycrystal at 0 K. They say how a perfect crystal gives at first, and nothing of when it yields or breaks. Our DFT code, VASP or ABINIT gives the forces and stresses, and our own scripts fit the constants to them. Outside our DFT code they also relax the atoms, and they correct VASP's stress for its cutoff."}, "notes": ["Our DFT code strained the relaxed crystal, in PBE+D3."], "values": {"bulk_modulus_in_GPa": 40, "shear_modulus_in_GPa": 12, "Young's_modulus_in_GPa": 34}, "structure": {"cell": {"a": 6.545}, "sites": [["Hg", "4a", 0, 0, 0], ["Te", "4c", 0.25, 0.25, 0.25]], "relaxed_in": "PBE+D3", "starting_structure": "a measured one from the Crystallography Open Database"}, "notes_on_the_results": {"notes": ["Elastic constants in GPa (atoms relaxed under strains of about 2%): C₁₁ = 48.6, C₁₂ = 35.4, C₄₄ = 18.7.", "A polycrystal, by Hill's mean: bulk modulus 39.8 GPa, shear modulus 12.3 GPa, Young's modulus 33.6 GPa, Poisson's ratio 0.36."]}, "run_times": {"this_calculation": ["Our DFT code, PBE+D3 relaxation in a fixed cell for the elastic constants, 2 runs (2 atoms, 18×18×18 k-mesh, 3 steps): 19 to 21 s each on 16 vCPUs (Intel Xeon)."]}}